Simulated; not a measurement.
{"formula": "ScHfRhPt", "space_group": "F-43m", "property": "relaxed structure and formation energy", "method": {"name": "r²SCAN", "program": "dft", "known_error": "On alloys and other crystals with few anions or none in our tests, it missed measured formation enthalpies by 0.05 eV per atom and volumes by 1.5% on average. Its competing phases and elements may have used any of our builds. Put on one zero, their energies agreed within 0.13 meV per atom in nine of ten, but about one magnetic run in fifty ended in another state."}, "notes": ["A learned potential took the relaxation's first steps, and DFT finished it. No distortion of lower symmetry was looked for, except any that an order of spins or orbitals brings, so the crystal may be unstable against one.", "The values with spin–orbit coupling rest on a further run, with no atom moved. All the others leave it out.", "The hull is built from a list of measured and predicted phases of these elements, in the same method. Most of those were relaxed by a learned potential and then loosely by DFT, which in a few left the potential's cell as it was.", "In our tests the cohesive energies of 22 transition metals missed by 0.4 eV per atom on average, and a compound carries its elements' errors in proportion.", "The states at the Fermi level are averaged over about 0.1 eV.", "The formation energy is relative to hcp Sc (ferromagnetic in r²SCAN, unlike the real metal; the moments lower that metal by about 40 meV per Sc atom), hcp Hf, fcc Rh and fcc Pt.", "Our list of phases has no other structure of this formula, so none was compared."], "structure": {"cell": {"a": 6.538}, "sites": [["Sc", "4a", 0, 0, 0], ["Hf", "4b", 0.5, 0.5, 0.5], ["Rh", "4c", 0.25, 0.25, 0.25], ["Pt", "4d", 0.75, 0.75, 0.75]], "relaxed_in": "r²SCAN", "before_relaxation": {"source": "a calculated one from the Alexandria database", "space_group": "F-43m", "cell": {"a": 6.572}, "sites": [["Sc", "4a", 0, 0, 0], ["Hf", "4b", 0.5, 0.5, 0.5], ["Rh", "4c", 0.25, 0.25, 0.25], ["Pt", "4d", 0.75, 0.75, 0.75]]}}, "values": {"formation_energy_eV_per_atom": -1.059, "energy_above_hull_meV_per_atom": 89, "cohesive_energy_eV_per_atom": 6.44, "band_gap_eV": 0.0, "states_at_fermi_level_per_eV_per_atom": 0.67, "unenhanced_sommerfeld_coefficient_mJ_per_K2_per_mol_of_atoms": 1.57, "density_g_per_cm3": 12.39, "volume_Å3_per_atom": 17.47, "magnetic_order": "none", "formation_energy_with_spin_orbit_eV_per_atom": -1.053, "band_gap_with_spin_orbit_eV": 0.0, "states_at_fermi_level_with_spin_orbit_per_eV_per_atom": 0.69, "dimensions_of_bonding": 3, "is_polar": false, "nearest_neighbours_Å": {"Hf–Rh": 2.83, "Sc–Pt": 2.83, "Sc–Rh": 2.83}, "neighbours": {"Sc": "4 Rh at 2.83 Å, 4 Pt at 2.83 Å and 6 Hf at 3.27 Å", "Hf": "4 Rh at 2.83 Å, 4 Pt at 2.83 Å and 6 Sc at 3.27 Å", "Rh": "4 Hf at 2.83 Å, 4 Sc at 2.83 Å and 6 Pt at 3.27 Å", "Pt": "4 Sc at 2.83 Å, 4 Hf at 2.83 Å and 6 Rh at 3.27 Å"}, "lowest_mixture_of_other_formulas": [{"formula": "HfPt", "space_group": "Cmcm", "share_of_atoms": 0.5, "formation_energy_eV_per_atom": -1.221, "structure_is_from": "the Materials Project"}, {"formula": "ScRh", "space_group": "Pm-3m", "share_of_atoms": 0.5, "formation_energy_eV_per_atom": -1.075, "structure_is_from": "the Materials Project"}], "energy_above_that_mixture_meV_per_atom": 89}, "notes_on_the_results": {"notes": ["No lower state came from starting with parallel or opposed spins."]}, "run_times": {"relaxation_and_ground_state": ["The learned potential PET-MAD, first guess at the structure, which DFT may not use (4 atoms): 11 s on 4 vCPUs (Intel Xeon).", "r²SCAN single point, 7 runs: from 7 s (4 atoms, 8×8×8 k-mesh, light settings) to 24 s (8 atoms, 256 k-points, spin-polarised, light settings) on 4 vCPUs, summing to 85 s.", "r²SCAN relaxation, 2 runs (4 atoms): 12 s (8×8×8 k-mesh, 3 steps) and 19 s (15×15×15 k-mesh, 4 steps) on 4 vCPUs (Intel Xeon).", "r²SCAN single point with band energies (4 atoms, 9×9×9 k-mesh, bands at 108 k-points): 9 s on 4 vCPUs (Intel Xeon).", "r²SCAN single point with density of states (4 atoms, 2,000 k-points): 9 s on 4 vCPUs (AMD EPYC).", "r²SCAN+SOC single point with density of states (4 atoms, 2,000 k-points): 12 s on 16 vCPUs (Intel Xeon).", "Together these used 13 vCPU-minutes."]}}